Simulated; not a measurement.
{"formula": "LiPb2SbTe4", "space_group": "P2/m", "property": "band gap", "method": {"name": "HSE06, without phonons or spin–orbit coupling, but for the values that name the coupling", "program": "dft", "known_error": "In our tests on 27 semiconductors to which it gave under 1 eV, HSE06 missed the measured gap by 0.2 eV on average."}, "notes": ["HSE06's band edges were sought on its k-mesh, at points where the ground state's bands lie at or near their edges, and where its own levels pointed to a narrower gap. So a place that symmetry doesn't fix is usually taken from those bands, and is only rough.", "The change that spin–orbit coupling makes to the gap is from HSE06 made self-consistent with it.", "In our tests on 16 gaps under 4 eV, HSE06 with the coupling was 0.2 eV narrower than measured on average, and it can be 1 eV narrower in an ionic crystal.", "Coordinates of k are in the reciprocal axes of the conventional cell."], "caution": "Some of these results are doubtful; see the notes after them.", "structure": {"cell": {"a": 7.647, "b": 4.448, "c": 7.692, "beta": 109}, "sites": [["Li", "1a", 0, 0, 0], ["Pb", "1f", 0, 0.5, 0.5], ["Pb", "1g", 0.5, 0, 0.5], ["Sb", "1e", 0.5, 0.5, 0], ["Te", "2m", 0.2506, 0, 0.7707], ["Te", "2n", 0.2414, 0.5, 0.2309]], "relaxed_in": "r²SCAN+rVV10", "starting_structure": "a calculated one from the Alexandria database"}, "values": {"band_gap_eV": 0.19, "gap_type": "indirect", "valence_top_at": "near k = (0.07, 0, 0.47)", "conduction_bottom_at": "Γ", "least_direct_gap_eV": 0.29, "least_direct_gap_at": "Γ", "band_gap_with_spin_orbit_eV": 0.0}, "ground_state": {"method": "r²SCAN+rVV10", "program": "dft", "energy_above_hull_meV_per_atom": 34, "band_gap_eV": 0.07, "band_gap_with_spin_orbit_eV": 0.0, "magnetic_order": "none"}, "notes_on_the_results": {"notes": ["With the coupling, any gap is under 0.05 eV.", "The remaining notes are on the crystal's structure and ground state.", "Spin–orbit coupling takes the ground state's density of states at the Fermi level from 0.00 to 0.03 per eV per atom."]}, "run_times": {"this_property": ["HSE06 single point with band energies, 11 runs (8 atoms): from 20 s (54 k-points, bands at 8 k-points) to 52 s (54 k-points, bands at 5 k-points) on 16 vCPUs, summing to 5.7 min.", "HSE06+SOC single point with band energies (8 atoms, 45 k-points, bands at 3 k-points): 2.5 min on 32 vCPUs (Intel Xeon).", "Together these used 2.8 vCPU-hours."]}}